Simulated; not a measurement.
{"formula": "Hf2TaBi", "space_group": "P4/mmm", "property": "optical response and colour of a metal", "method": {"name": "r²SCAN", "program": "dft", "known_error": "In our tests on 21 metals, its reflectance near 633 nm missed the measured one by 4 percentage points in the median, but by 19 to 28 in copper, TiN and AuAl₂, and in an earlier test by 38 in VN."}, "notes": ["The spectrum is that of independent particles, without local fields or spin–orbit coupling. The free electrons' damping isn't calculated, but taken as 0.1 eV. The transitions between bands are smeared by 0.1 eV, and their lifetimes, which would smooth peaks and dips, are left out.", "A reflectance is a flat surface's at normal incidence, and the colour is that of its mirror reflection in daylight. They and ε are means over polarisations. The film is free-standing and has that mean ε, and the sunlight is AM1.5G. The sphere is far smaller than the wavelength, and a value for a range is a mean over photon energy. The dip is the lowest clear local minimum from 390 to 750 nm, and its place is only rough.", "The lowest plasmon is taken as the first energy at which ε₁ rises through zero with an ε₂ under 2, or under 5 if that zero is sharp. The strongest peak of energy loss can lie far higher. Over 8 eV ε₁ often grazes zero, so the plasmon can be many eV wide, and another zero could have counted. Its energy hasn't been tested against measurement."], "structure": {"cell": {"a": 3.651, "c": 6.407}, "sites": [["Hf", "2g", 0, 0, 0.238], ["Ta", "1c", 0.5, 0.5, 0], ["Bi", "1d", 0.5, 0.5, 0.5]], "relaxed_in": "r²SCAN", "starting_structure": "a calculated one from the Alexandria database"}, "values": {"unscreened_plasma_energy_of_free_electrons_eV": 4.43, "least_unscreened_plasma_energy_over_polarisations_eV": 3.94, "polarisation_of_plasmon_and_onset": "along c", "lowest_plasmon_eV": 12.87, "interband_onset_eV": null, "reflectance_percent": {"450 nm": 49, "550 nm": 49, "633 nm": 53, "650 nm": 54}, "permittivity_at_633_nm": {"ε1": 3.7, "ε2": 22}, "dip_in_reflectance": {"wavelength_nm": 500, "reflectance_percent": 47}, "interband_ε2": {"0.5 eV": 18, "0.75 eV": 25, "1 eV": 29, "1.25 eV": 31, "1.5 eV": 29, "2 eV": 21, "3 eV": 17, "5 eV": 15}, "colour_CIELAB": {"L*": 76, "a*": 3, "b*": 1, "C*": 4}, "sunlight_absorbed_by_an_opaque_piece_percent": 45, "daylight_through_a_10_nm_film_percent": 24, "width_of_hyperbolic_range_eV": 0.0, "absorption_of_a_small_sphere_in_water_um2_per_um3": {"400 to 700 nm": 12, "700 to 1350 nm": 4.3}, "mean_interband_ε2_from_800_to_2500_nm": 28}, "ground_state": {"method": "r²SCAN", "program": "dft", "energy_above_hull_meV_per_atom": 72, "magnetic_order": "none"}, "notes_on_the_results": {"notes": ["The free electrons' plasma energy is 4.43 eV (3.9 across c and 5.3 along c). The plasmon is given for light polarised along c, where the crystal conducts best. That polarisation's ε₁ first rises through zero at 0.90 eV, but with an ε₂ of 28 that is too damped to count as a plasmon. The lowest zero that is sharp, or has little loss, is the plasmon at 12.87 eV.", "Up to 8 eV, the mean ε₂ of the transitions between bands has a local peak of 31 at 1.2 eV. For light polarised along c, the ε₂ of the transitions between bands is already over 1 at 0.3 eV, the lowest energy that is looked at, so no onset is given. A clear window, in which it stays under 1 just above the plasmon, is looked for only where the plasmon lies under 5 eV.", "At 633 nm, by axis, ε is 6.6 + 25i across c and −2.1 + 15i along c.", "The absorption of a small sphere of it in water has no strong, clear peak between 0.5 and 5 eV, but rises to 34 μm² per μm³ by 5 eV. The sphere's plasmon needs ε₁ near −3.5 and a small ε₂.", "From 1.41 eV to 2.07 eV, ε₁ is negative for one polarisation and positive for another, and that is the widest of several such stretches. But to count as hyperbolic it has to be larger in size than ε₂ in both, and no such range is 0.05 eV wide. Within that stretch it comes nearest at 1.68 eV, where ε is 9.6 + 23i across c and −9.7 + 24i along c."]}, "run_times": {"this_property": ["r²SCAN single point with independent-particle optics (4 atoms, 720 k-points, 180-point k-mesh for the optics, 81 bands, k·p interpolation between the k-points): 22 s on 4 vCPUs (AMD EPYC)."]}}